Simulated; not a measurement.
{"formula": "RaNi4O8", "space_group": "R-3m", "property": "orbital make-up of the electronic states", "method": {"name": "r²SCAN+U (U = 2.4 eV on Ni), with Löwdin's projections of the states", "program": "our DFT code", "known_error": "In our tests on eleven compounds of Cr to Ni, VASP's U, which acts on other orbitals than our DFT code's, gave the d states 1 to 9 points more of the valence edge, in one made the lowest empty state another band's, and moved the d states' centre up by up to 0.4 eV and the anion's p down by up to 0.6 in the five where those were compared, while another choice of orbitals often changes a share by 10 to 60% of itself."}, "notes": ["Our DFT code projects the states on free atoms' orbitals, made orthogonal by Löwdin's method, and our own script averages over energy, so counts and shares are approximate.", "A shell's centre is the mean energy of the middle 80% of its filled states, over all its element's atoms, and its marks are the means around their 10% and 90% points. Its count includes its share of the bonds, so a formally empty shell has one too.", "What a shell has below the lowest energy that is counted, as in the 2s bands of N, O and F, is left out, so its count can be short.", "Energies are from the valence-band top, and states are counted down to −12 eV. A shell may have gaps between its marks, so its centre is a mean and needn't be a level. Weight in a distant band can pull a mark far out, and the centre too.", "The U lowers the filled states of the shell that it acts on and raises the empty ones, so these figures depend on its size.", "The shares of the highest filled and the lowest empty state are means over any states that are degenerate with them. Those within 0.3 eV can differ, since a flatter band nearby can outweigh that state.", "The rest of the states lies in shells that aren't named, such as most elements' outer s, or in no orbital, as between the atoms. Most metals' empty p shells aren't projected on, so their neighbours' counts and shares take in part of that weight.", "The empty d shell of Ra is projected on for the shares, and not for the counts.", "The d shell of Ra is wide enough to take in part of the neighbours' states, so its weight in the filled states can be too high.", "The values leave out spin–orbit coupling.", "The remaining notes are on the crystal's structure and ground state.", "Rough estimates, from structures that learned potentials relaxed, put some other structures of this formula higher, and DFT didn't calculate them.", "Nearly all the compounds of Ra from which the hull is built are copies of like elements' compounds, so a missing competing phase is likelier than usual.", "In our tests on oxides of divalent Mn or Ni, the gap in r²SCAN with a U was mostly too narrow, by up to 1.8 eV.", "r²SCAN+U can choose the wrong magnetic order, or give one to a crystal that really has none."], "caution": "The crystal's structure or ground state is in some doubt; see the notes after the results.", "structure": {"cell": {"a": 5.678, "c": 19.642}, "sites": [["Ra", "3a", 0, 0, 0], ["Ni", "3b", 0, 0, 0.5], ["Ni", "9d", 0.5, 0, 0.5], ["O", "6c", 0, 0, 0.2155], ["O", "18h", 0.1566, 0.8434, 0.1166]], "relaxed_in": "r²SCAN+U (U = 2.4 eV on Ni)", "starting_structure": "a guess, made by putting other elements into another crystal's structure, with its cell estimated from like compounds, by learned potentials and a fit to DFT's volumes"}, "values": {"filled_shells": {"Ni 3d": {"electrons_per_atom": 8.0, "centre_eV": -4.17, "lower_mark_eV": -6.5, "upper_mark_eV": -1.6}, "O 2p": {"electrons_per_atom": 4.9, "centre_eV": -3.85, "lower_mark_eV": -6.6, "upper_mark_eV": -1.5}}, "shares_within_0.3_eV_of_the_valence_band_top_percent": {"O 2p": 62, "Ni 3d": 33, "Ra 6d": 1, "the rest": 3}, "shares_within_0.3_eV_of_the_conduction_band_bottom_percent": {"Ni 3d": 51, "O 2p": 43, "Ra 6d": 2, "the rest": 4}, "shares_of_the_highest_filled_state_percent": {"O 2p": 64, "Ni 3d": 33, "Ra 6d": 1, "the rest": 3}, "shares_of_the_lowest_empty_state_percent": {"Ni 3d": 53, "O 2p": 39, "Ra 6d": 2, "the rest": 6}}, "ground_state": {"method": "r²SCAN+U", "program": "our DFT code", "energy_above_hull_meV_per_atom": 50, "magnetic_order": "antiferromagnetic"}, "notes_on_the_results": {"notes": ["The remaining notes are on the crystal's structure and ground state.", "The electrons with a U may settle in several states, and this is the lowest that a search found in this cell."]}, "run_times": {"this_property": ["Our DFT code, r²SCAN+U single point with density of states, 2 runs (26 atoms, 108 k-points, 726-point k-mesh for the density of states, spin-polarised): 6.8 to 8.4 min each on 16 vCPUs (Intel Xeon).", "Of these, the runs added for the analysis of the shells (methods run: r²SCAN+U) used 1.8 vCPU-hours.", "Of these, the runs added for the analysis of the band edges (methods run: r²SCAN+U) used 2.2 vCPU-hours.", "A calculation may also rest on runs that weren't added for it."]}}